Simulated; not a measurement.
{"formula": "C6H5OF", "space_group": "P2_1", "property": "spin–orbit splittings at the band edges", "method": {"name": "r²SCAN with spin–orbit coupling", "program": "dft", "known_error": "In our tests on 11 semiconductors with no atom heavier than tellurium, r²SCAN's split-off energies were typically 5% under the measured ones (in Carrier and Wei, arXiv:cond-mat/0403409), while its gaps are usually too narrow, and its spin splittings have had only one test against measurement (Sakano et al., arXiv:1205.3005)."}, "notes": ["The bands, and so the gap, were made self-consistent with spin–orbit coupling, with no atom moved.", "Coordinates of k are in the reciprocal axes of the conventional cell.", "The remaining notes are on the crystal's structure and ground state.", "In a crystal of molecules, the gap in r²SCAN+rVV10 was typically 35 to 45% narrower than by G₀W₀ in our tests."], "values": {"r²SCAN_gap_without_the_coupling_eV": 4.11, "r²SCAN_gap_with_the_coupling_eV": 4.11, "valence_top_at": "near k = (0.22, 0.03, −0.28)", "conduction_bottom_at": "near k = (0.46, 0, −0.08)", "valence_spin_splitting_meV": 0, "conduction_spin_splitting_meV": 0, "conduction_spin_splitting_coefficient_α_eV_Å": "under 0.05"}, "structure": {"cell": {"a": 5.565, "b": 4.995, "c": 8.952, "beta": 106.48}, "sites": [["C", "2a", 0.0375, 0, 0.3484], ["C", "2a", 0.0994, 0.8705, 0.8939], ["C", "2a", 0.1387, 0.3817, 0.2102], ["C", "2a", 0.197, 0.4969, 0.7587], ["C", "2a", 0.2061, 0.1958, 0.3308], ["C", "2a", 0.2717, 0.6773, 0.8801], ["H", "2a", 0.0859, 0.8555, 0.4426], ["H", "2a", 0.1493, 1.0133, 0.9889], ["H", "2a", 0.2735, 0.5303, 0.1981], ["H", "2a", 0.4573, 0.666, 0.9609], ["H", "2a", 0.4801, 0.0471, 0.4918], ["O", "2a", 0.4408, 0.2135, 0.4315], ["F", "2a", 0.361, 0.3063, 0.7434]], "relaxed_in": "r²SCAN+rVV10", "starting_structure": "a measured one from the Crystallography Open Database"}, "ground_state": {"method": "r²SCAN+rVV10", "program": "dft", "energy_above_hull_meV_per_atom": 235, "magnetic_order": "none"}, "notes_on_the_results": {"notes": ["Without the coupling, neither edge is a threefold level that lies clear of the other bands, so no split-off energy is given.", "Spins at the valence edge: the band's two branches lie within 1 meV of each other. The edge is a valley away from the k-points at which time reversal makes them meet, so it has no linear coefficient.", "Spins at the conduction edge: the band's two branches lie within 1 meV of each other. Near the zone-boundary point k = (0.5, 0, 0) they have no splitting that is linear in k, or one with a coefficient under 0.05 eV Å.", "The remaining notes are on the crystal's structure and ground state.", "Its volume ends 6% smaller than in the measured structure from which it began. The calculation leaves out thermal and zero-point expansion."]}, "run_times": {"this_property": ["r²SCAN single point (26 atoms, 36 k-points): 13 s on 4 vCPUs (AMD EPYC).", "r²SCAN single point (26 atoms, 180 k-points): 11 s on 16 vCPUs (AMD EPYC).", "r²SCAN single point with band energies, 2 runs (26 atoms, 36 k-points): 8 s (bands at 27 k-points) and 13 s (bands at 100 k-points) on 16 vCPUs (AMD EPYC).", "r²SCAN single point with band energies, 2 runs (26 atoms, 36 k-points): 16 s (bands at 10 k-points) and 17 s (bands at 20 k-points) on 4 vCPUs (AMD EPYC).", "r²SCAN+SOC single point with band energies (26 atoms, 36 k-points, with a search for the band edges over many further k-points): 37 s on 16 vCPUs (AMD EPYC).", "Together these used 21 vCPU-minutes."]}}